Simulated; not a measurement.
{"formula": "CaAg7Zn5", "space_group": "Imm2", "property": "relaxed structure and formation energy", "method": {"name": "r²SCAN", "program": "dft", "known_error": "On alloys and other crystals with few anions or none in our tests, it missed measured formation enthalpies by 0.05 eV per atom and volumes by 1.5% on average. Its competing phases and elements may have used any of our builds. Put on one zero, their energies agreed within 0.13 meV per atom in nine of ten, but about one magnetic run in fifty ended in another state."}, "notes": ["A learned potential took the relaxation's first steps, and DFT finished it. No distortion of lower symmetry was looked for, except any that an order of spins or orbitals brings, so the crystal may be unstable against one.", "The hull is built from a list of measured and predicted phases of these elements, in the same method. Most of those were relaxed by a learned potential and then loosely by DFT, which in a few left the potential's cell as it was.", "In our tests the cohesive energies of 22 transition metals missed by 0.4 eV per atom on average, and a compound carries its elements' errors in proportion.", "The states at the Fermi level are averaged over about 0.1 eV.", "A label such as Ag1 counts that element's sites, in the structure's order.", "The formation energy is relative to fcc Ca, fcc Ag and hcp Zn.", "Our list of phases has no other structure of this formula, so none was compared."], "structure": {"cell": {"a": 5.184, "b": 9.223, "c": 9.28}, "sites": [["Ca", "2a", 0, 0, 0], ["Ag", "2a", 0, 0, 0.3463], ["Ag", "2a", 0, 0, 0.6502], ["Ag", "2b", 0, 0.5, 0.2805], ["Ag", "4d", 0, 0.2906, 0.5064], ["Ag", "4d", 0, 0.3484, 0.0017], ["Zn", "2b", 0, 0.5, 0.7285], ["Zn", "8e", 0.2502, 0.2529, 0.7542]], "relaxed_in": "r²SCAN", "before_relaxation": {"source": "a calculated one from the Alexandria database", "space_group": "Imm2", "cell": {"a": 5.279, "b": 9.294, "c": 9.387}, "sites": [["Ca", "2a", 0, 0, 0], ["Ag", "2a", 0, 0, 0.3454], ["Ag", "2a", 0, 0, 0.6506], ["Ag", "2b", 0, 0.5, 0.2819], ["Ag", "4d", 0, 0.2925, 0.5075], ["Ag", "4d", 0, 0.3472, 0.003], ["Zn", "2b", 0, 0.5, 0.7264], ["Zn", "8e", 0.2495, 0.2521, 0.7557]]}}, "values": {"formation_energy_eV_per_atom": -0.147, "energy_above_hull_meV_per_atom": 2, "cohesive_energy_eV_per_atom": 2.42, "band_gap_eV": 0.0, "states_at_fermi_level_per_eV_per_atom": 0.31, "unenhanced_sommerfeld_coefficient_mJ_per_K2_per_mol_of_atoms": 0.74, "density_g_per_cm3": 8.4, "volume_Å3_per_atom": 17.07, "magnetic_order": "none", "dimensions_of_bonding": 3, "is_polar": true, "nearest_neighbours_Å": {"Zn–Zn": 2.59, "Ag–Zn": 2.66, "Ag–Ag": 2.8, "Ca–Ag": 3.21}, "neighbours": {"Ca": "10 Ag at 3.21 to 3.30 Å and 10 Zn (2 at 3.35, 4 at 3.51 and 4 at 3.53 Å)", "Ag1": "6 Zn (4 at 2.76 and 2 at 2.81 Å), 7 Ag (1 at 2.82, 2 at 3.06 and 4 at 3.28 Å) and 1 Ca at 3.21 Å", "Ag2": "9 Ag at 2.82 to 3.25 Å, 4 Zn at 2.84 Å and 1 Ca at 3.25 Å", "Ag3": "4 Zn at 2.68 Å, 6 Ag (2 at 2.85, 2 at 2.86 and 2 at 2.94 Å) and 2 Ca at 3.30 Å [distorted icosahedron]", "Ag4": "5 Zn (2 at 2.66, 2 at 2.70 and 1 at 2.82 Å), 5 Ag at 2.85 to 3.06 Å and 2 Ca at 3.23 Å [distorted icosahedron]", "Ag5": "5 Zn (2 at 2.78, 2 at 2.84 and 1 at 2.90 Å), 8 Ag at 2.80 to 3.28 Å and 1 Ca at 3.21 Å", "Zn1": "4 Zn at 2.63 Å, 6 Ag (2 at 2.81, 2 at 2.82 and 2 at 2.90 Å) and 2 Ca at 3.35 Å [distorted icosahedron]", "Zn2": "3 Zn (2 at 2.59 and 1 at 2.63 Å), 7 Ag at 2.66 to 2.84 Å and 2 Ca at 3.51 and 3.53 Å [icosahedron]"}, "lowest_mixture_of_other_formulas": [{"formula": "CaAg8Zn4", "space_group": "I4/mmm", "share_of_atoms": 0.5, "formation_energy_eV_per_atom": -0.14, "structure_is_from": "OQMD"}, {"formula": "CaAg6Zn6", "space_group": "Immm", "share_of_atoms": 0.5, "formation_energy_eV_per_atom": -0.157, "structure_is_from": "OQMD"}], "energy_above_that_mixture_meV_per_atom": 2}, "notes_on_the_results": {"notes": ["The relaxed crystal is itself among the listed phases, one from Alexandria.", "No lower state came from starting with parallel spins."]}, "run_times": {"relaxation_and_ground_state": ["The learned potential PET-MAD, first guess at the structure, which DFT may not use (13 atoms): 14 s on 4 vCPUs (AMD EPYC).", "r²SCAN single point, 4 runs (13 atoms): from 19 s (45 k-points, spin-polarised) to 39 s (160 k-points, spin-polarised, light settings) on 4 vCPUs (AMD EPYC), summing to 1.8 min.", "r²SCAN single point (13 atoms, 384 k-points): 14 s on 16 vCPUs (AMD EPYC).", "r²SCAN relaxation, 2 runs (13 atoms): 15 s (160 k-points, 5 steps) and 22 s (384 k-points, 4 steps) on 16 vCPUs (AMD EPYC).", "r²SCAN single point with band energies (13 atoms, 256 k-points, bands at 204 k-points): 29 s on 16 vCPUs (AMD EPYC).", "Together these used 30 vCPU-minutes."]}}